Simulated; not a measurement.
{"formula": "PdPb2", "space_group": "I4/mcm", "property": "relaxed structure and ground state", "method": {"name": "r²SCANh", "program": "dft", "in_general": "The crystal is relaxed with density functional theory in a plane-wave PAW code, using r²SCANh, a hybrid of r²SCAN with a tenth of exact exchange, with spin. DFT starts from a learned potential's guess (PET-MAD or PET-OMat) where that lies near the starting structure, and from the starting structure too where the guess goes far. A few collinear magnetic orders are tried wherever a moment survives, and the relaxation keeps the starting symmetry unless such an order lowers it. All this is at 0 K, for perfectly ordered crystals, without zero-point energy, spin–orbit coupling, a Hubbard U or long-range dispersion forces. Here r²SCAN relaxes each crystal first and searches its magnetic orders. r²SCANh then relaxes it again on a coarser k-mesh, and its energy is corrected to the usual mesh by the change that r²SCAN shows between the two. That leaves an error of about 2 meV per atom in an insulator, and up to 20 in a metal. Where both functionals give a crystal no moments and a gap of over 0.15 eV, and r²SCAN shows that the coarser mesh displaces its structure, that is corrected in the same way."}, "notes": ["r²SCANh began from r²SCAN's result, and ran on a coarser k-mesh. Its energy is corrected to the usual mesh by the change that r²SCAN shows between the two, which in a metal leaves it uncertain by 5 to 20 meV per atom."], "values": {"volume_Å3_per_atom": 23.41, "density_g_per_cm3": 12.31, "formation_energy_eV_per_atom": -0.255, "band_gap_eV": 0.0, "magnetic_order": "none"}, "structure": {"cell": {"a": 6.849, "c": 5.989}, "sites": [["Pd", "4a", 0, 0, 0.25], ["Pb", "8h", 0.1634, 0.6634, 0]], "relaxed_in": "r²SCANh", "starting_structure": "a measured one from the Crystallography Open Database", "before_relaxation": {"space_group": "I4/mcm", "cell": {"a": 6.865, "c": 5.844}, "sites": [["Pd", "4a", 0, 0, 0.25], ["Pb", "8h", 0.1636, 0.6636, 0]]}}, "measured": ["Measured at an unlisted temperature: a = 6.865 Å and c = 5.844 Å (Havinga et al., Journal of the Less-Common Metals 27, 169, 1972; COD 1524520). The relaxed volume is 2.0% larger. In the measured cell, the relaxed fractional coordinates put every atom within 0.01 Å of its measured place."], "notes_on_the_results": {"notes": ["Relaxed PdPb₂: space group I4/mcm, 6 atoms in the primitive cell, 23.41 Å³ per atom, 12.31 g/cm³", "Neighbours: Pd has 8 Pb at 2.97 Å and 2 Pd at 2.99 Å. Pb has 4 Pd at 2.97 Å and 11 Pb at 3.17 to 3.74 Å.", "Formation energy: −0.255 eV per atom, from fcc Pd (space group Fm-3m, ferromagnetic in the lowest state that our search found in r²SCANh, unlike the real metal) and fcc Pb (space group Fm-3m).", "Magnetism: no moments. No lower state with moments came from a search in r²SCAN, or from a start with high spins in r²SCANh.", "r²SCAN had relaxed the crystal to 23.63 Å³ per atom.", "Band gap (r²SCANh): none, so it is a metal."]}, "run_times": {"this_calculation": ["r²SCAN single point, 14 runs: from 3 s (6 atoms, 5×5×5 k-mesh) to 22 s (6 atoms, 9×9×9 k-mesh) on 4 vCPUs, summing to 2.6 min.", "r²SCAN single point (12 atoms, 108 k-points, spin-polarised, light settings): 13 s on 16 vCPUs (AMD EPYC).", "r²SCAN relaxation (6 atoms, 256 k-points, 4 steps): 11 s on 4 vCPUs (AMD EPYC).", "r²SCANh single point, 3 runs (6 atoms, 5×5×5 k-mesh): from 24 s to 2.8 min (spin-polarised) on 16 vCPUs, summing to 4.4 min.", "r²SCANh relaxation, 3 runs (6 atoms, 5×5×5 k-mesh): from 69 s (4 steps) to 5.7 min (spin-polarised, 5 steps) on 16 vCPUs (AMD EPYC), summing to 11 min.", "Together these used 4.4 vCPU-hours."]}}